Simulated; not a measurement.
{"subject": "Segregation of Sn in place of Ni to the Σ9 (221)[1-10] symmetric tilt boundary of NiAl (CsCl type)", "series": ["Guests in place of Ni at the Σ9 (221)[1-10] symmetric tilt boundary of NiAl (CsCl type), in which the guest changes", "Sn in place of Ni at the grain boundaries of NiAl (CsCl type), in which the boundary changes"], "method": "Plane-wave PAW r²SCAN, at a cutoff of 480 eV, with no spin–orbit coupling, zero-point energy or entropy. The periodic cell has 168 sites and one guest for every 0.74 nm² of the boundary, 8.6 Å from its images. Its size is fixed, and its second boundary, whose atoms are held, is 13.9 Å away. The learned potential PET-MAD proposed forms at the boundary from 48 starts. r²SCAN relaxed 6 of those forms, mostly the likeliest to be lowest. The perfect crystal, in a cell of 128 sites, was searched likewise. Throughout, the perfect crystal included, the guest replaces one Ni atom. It may prefer another sort of site, which isn't compared here. A guest beside a vacancy wasn't tried, and a large one may lie lower there. Relaxations ran to 0.015 eV/Å, looser than the program's default, on 5 k-points with a Gaussian smearing of 0.25 eV. Each energy is a single point on 30 k-points, at a smearing of 0.15 eV, with a search for lower electronic states, extrapolated to no smearing. In those the program solves a few k-points and interpolates to the rest, which isn't its default, and the search's trials take a coarser mesh. The other cells' meshes are about as dense. The other methods are such single points on r²SCAN's lowest structures, scaled to their own volume of NiAl: PBEsol (360 eV, lengths × 0.9993) and RPBE (360 eV, lengths × 1.0186). Neighbours are an element's atoms up to 1.25 times as far as its nearest. A segregation energy is a form's energy less that of the guest's lowest form in the perfect crystal, so a negative one means that the boundary binds it. Whether the guest would dissolve or precipitate isn't tested.", "known_errors": "In our tests on 6 cases in conducting compounds, twice the area moved the lowest segregation energy by 0.03 eV on average (3% of the mean size, and at most 0.05 eV), and the change in the work of separation by 0.02 eV on average (2% of the mean size, and at most 0.03 eV). Harder searches on other potentials found a form over 0.05 eV lower, in the bulk or at the boundary, in 1 of 20 random cases, and on the faces in 1 of 20. The wider cells were of NiAl, RuAl and TiN, the searches were in those, ZrN and TaN, and neither had a silicide or an antisite.", "lab_check": "Too few measurements could be compared to pass or fail our segregation energies in conducting compounds. Against the only one, a loosely measured free energy in NiAl, r²SCAN bound the guest too strongly, by 438% of the measured size.", "clean_boundary": {"method": "r²SCAN", "crystal": "CsCl type", "sigma": 9, "disorientation_deg": 38.94, "energy_J_m2": 1.198, "excess_volume_A": 0.5, "roomiest_hole_radius_A": 2.11, "roomiest_hole_radius_in_the_bulk_A": 1.6, "repeat_in_coincidence_cells": 1, "found_by": "A search of 5,180 trials on interatomic potentials, ranked by the learned PET-MAD, varied the grains' slide, the boundary's number of atoms and its repeat, at the crystal's composition. r²SCAN relaxed the lowest candidates, and this is the lowest of those that ended soundly, or the simplest that ties with it. Another form lies within 3% of its energy."}, "in_the_perfect_crystal": [{"form": "in place of Ni", "r²SCAN": {"site_without_the_guest": {"neighbours": "8 Al at a mean 2.48 Å and 6 Ni at a mean 2.86 Å", "Voronoi_volume_A3": 11.7}, "guest_to_neighbours_A": {"Al": [2.68, 2.68, 2.68, 2.68, 2.68, 2.68, 2.68, 2.68], "Ni": [2.83, 2.83, 2.84, 2.84, 2.84, 2.84]}, "guest_Voronoi_volume_A3": 13.7, "largest_move_of_the_host_A": 0.2, "guest_Bader_charge_e": -1.24}}], "at_the_boundary": [{"form": "in place of Ni, 1.3 Å from the plane", "such_places_per_nm2": 4.06, "r²SCAN": {"site_without_the_guest": {"neighbours": "7 Al at a mean 2.54 Å and 4 Ni at a mean 2.56 Å", "Voronoi_volume_A3": 12.0}, "guest_to_neighbours_A": {"Ni": [2.48, 2.52, 2.63, 2.63], "Al": [2.62, 2.65, 2.81, 2.82, 2.85, 2.85, 2.89]}, "guest_Voronoi_volume_A3": 14.8, "largest_move_of_the_host_A": 0.33, "guest_Bader_charge_e": -1.07, "segregation_energy_eV": -1.95}}, {"form": "in place of Ni, 1.4 Å from the plane (the tightest site)", "such_places_per_nm2": 4.06, "r²SCAN": {"site_without_the_guest": {"neighbours": "7 Al at a mean 2.55 Å and 5 Ni at a mean 2.57 Å", "Voronoi_volume_A3": 11.5}, "guest_to_neighbours_A": {"Ni": [2.47, 2.48, 2.59, 2.59, 2.77], "Al": [2.64, 2.64, 2.67, 2.79, 2.79, 2.86, 2.89]}, "guest_Voronoi_volume_A3": 13.4, "largest_move_of_the_host_A": 0.24, "guest_Bader_charge_e": -1.02, "segregation_energy_eV": -1.48}}, {"form": "in place of Ni, 2.8 Å from the plane", "such_places_per_nm2": 4.06, "r²SCAN": {"site_without_the_guest": {"neighbours": "7 Al at a mean 2.47 Å and 5 Ni at a mean 2.72 Å", "Voronoi_volume_A3": 11.8}, "guest_to_neighbours_A": {"Ni": [2.42, 2.6, 2.79, 2.8, 2.93], "Al": [2.7, 2.74, 2.74, 2.74, 2.74, 2.77, 2.77]}, "guest_Voronoi_volume_A3": 14.6, "largest_move_of_the_host_A": 0.46, "guest_Bader_charge_e": -0.92, "segregation_energy_eV": -1.21}}, {"form": "in place of Ni, 2.7 Å from the plane", "such_places_per_nm2": 4.06, "r²SCAN": {"site_without_the_guest": {"neighbours": "7 Al at a mean 2.46 Å and 5 Ni at a mean 2.71 Å", "Voronoi_volume_A3": 11.7}, "guest_to_neighbours_A": {"Ni": [2.48, 2.64, 2.74, 2.77, 2.77], "Al": [2.66, 2.7, 2.72, 2.74, 2.74, 2.76, 2.76]}, "guest_Voronoi_volume_A3": 14.4, "largest_move_of_the_host_A": 0.35, "guest_Bader_charge_e": -1.0, "segregation_energy_eV": -1.18}}, {"form": "in place of Ni, 1.6 Å from the plane (the roomiest site)", "such_places_per_nm2": 4.06, "r²SCAN": {"site_without_the_guest": {"neighbours": "8 Al at a mean 2.54 Å and 5 Ni at a mean 2.81 Å", "Voronoi_volume_A3": 12.2}, "guest_to_neighbours_A": {"Ni": [2.54, 2.54, 2.68, 3.13, 3.13], "Al": [2.62, 2.65, 2.65, 2.66, 2.8, 2.83, 2.94, 2.94]}, "guest_Voronoi_volume_A3": 14.7, "largest_move_of_the_host_A": 0.34, "guest_Bader_charge_e": -1.17, "segregation_energy_eV": -1.08}}, {"form": "in place of Ni, 1.4 Å from the plane", "such_places_per_nm2": 4.06, "r²SCAN": {"site_without_the_guest": {"neighbours": "8 Al at a mean 2.53 Å and 4 Ni at a mean 2.68 Å", "Voronoi_volume_A3": 11.9}, "guest_to_neighbours_A": {"Ni": [2.55, 2.55, 2.68, 2.89, 3.16, 3.16], "Al": [2.63, 2.65, 2.65, 2.79, 2.79, 2.79, 2.8, 2.82]}, "guest_Voronoi_volume_A3": 13.9, "largest_move_of_the_host_A": 0.34, "guest_Bader_charge_e": -0.99, "segregation_energy_eV": -0.94}}], "lowest_form": {"segregation_energy_eV": {"r²SCAN": -1.95, "PBEsol": -1.79, "RPBE": -1.7}, "agreement": "The methods agree on the sign. In r²SCAN, PBEsol and RPBE the boundary binds the guest. They span 0.25 eV, or 13% of the largest."}, "cohesion": {"method": "The cell is parted at a weak cut, though not the weakest, by 13 Å of vacuum, with a dipole correction, and relaxed. The change in the work of separation is the guest's energy on the faces less that in its lowest form at the boundary (Rice and Wang's measure), so a positive one strengthens it and a negative one embrittles it. This is ideal brittle parting, with no plasticity, and it matters only as far as the guest gathers there. r²SCAN relaxed 3 of the potential's forms on the faces.", "lab_check": "Too few measurements could be compared to pass or fail our changes to cohesion in conducting compounds. r²SCAN had the right sign for 0 of 2 guests that mechanical tests find to strengthen NiAl's boundaries, or for 2 of 2 with the guest left where the cut finds it. No other compound was checked.", "with_the_guest_in_its_lowest_form_on_or_just_under_either_face": {"form": "in place of Ni, 0.8 Å beyond the outermost plane of a face that ends in Ni", "r²SCAN": {"site_without_the_guest": {"neighbours": "4 Al at a mean 2.41 Å and 2 Ni at a mean 2.56 Å"}, "guest_off_that_site_A": 0.84, "guest_to_neighbours_A": {"Ni": [2.64, 2.64], "Al": [2.77, 2.79, 3.15, 3.15]}, "largest_move_of_the_host_A": 0.15, "guest_Bader_charge_e": -0.31, "change_in_work_function_eV": 0.12, "segregation_energy_eV": -4.88}, "change_in_work_of_separation_eV_per_guest": {"r²SCAN": -2.93, "PBEsol": -2.8, "RPBE": -2.6}, "at_this_coverage": {"r²SCAN": {"J_m2": -0.64, "percent_of_the_clean_work": -15.7}}, "agreement": "The methods agree on the sign. In r²SCAN, PBEsol and RPBE it lowers the work of this parting, which may not be the easiest. They span 0.33 eV, or 11% of the largest."}, "with_the_guest_left_where_that_cut_finds_it": "the same form"}, "structure": {"about": "The lowest form at the boundary, relaxed in r²SCAN, in Å, from the guest outwards. The boundary is normal to z.", "cell": [[6.075, 6.075, 0.0], [-6.075, 6.075, 0.0], [0.0, 0.0, 27.729]], "atoms": "Sn 0.00 0.00 0.00; Ni 0.00 0.55 2.42; Ni 0.00 -2.10 1.39; Al 0.00 -2.35 -1.15; Ni -1.99 1.71 -0.08; Ni 2.00 1.71 -0.08; Al 0.00 2.08 -1.64; Al -2.14 -0.68 1.69; Al 2.15 -0.67 1.69; Al 2.21 -0.06 -1.79; Al -2.21 -0.06 -1.79; Al 0.00 2.73 0.96; Al 0.00 -1.17 -3.64; Al -2.03 1.95 2.69; Al 2.03 1.95 2.69; Al 0.00 -1.42 3.73; Ni -4.02 0.05 -0.04; Ni 4.02 0.05 -0.04; Al -2.04 -3.47 0.94; Al 2.04 -3.47 0.94; Ni 2.05 2.26 -2.79; Ni -2.05 2.26 -2.79; Ni 2.00 -2.21 -2.88; Ni -2.00 -2.21 -2.89; Ni 0.00 -4.42 0.04; Al -2.08 3.96 -1.06; Al 2.08 3.96 -1.06; Ni -2.02 -0.03 4.15; Ni 2.03 -0.03 4.15; Al 0.00 1.63 -4.35; Ni -2.01 0.15 -4.19; Ni 2.02 0.15 -4.19; Ni -2.02 -2.71 3.21; Ni 2.03 -2.71 3.21; Ni -2.00 3.99 1.39; Ni 0.00 3.38 3.23; Ni 2.01 3.99 1.39; Al -4.08 1.84 -1.58; Al 4.08 1.84 -1.58; Ni -4.09 0.57 2.36; Ni 4.10 0.57 2.36; Ni 0.00 -3.90 -2.84; Al 0.00 1.33 4.67; Al 0.00 -4.12 2.71; Ni 0.00 3.92 -3.00; Al -4.04 -1.20 -3.67; Al 4.04 -1.20 -3.67; Al 0.00 5.49 1.41; Al -4.05 -1.40 3.72; Al 4.06 -1.40 3.72; Ni 0.00 -0.43 -5.95; Ni 0.00 -3.22 -5.13; Ni -2.02 2.66 5.10; Ni 2.03 2.66 5.10; Al -2.02 -1.86 -5.47; Al 2.02 -1.86 -5.47; Ni 0.00 -0.72 6.09; Ni 0.00 -3.43 5.11; Al -4.04 1.62 -4.36; Al 4.04 1.62 -4.36; Al 0.00 5.94 -1.65; Ni -2.02 2.86 -5.12; Ni 2.02 2.86 -5.12; Al -2.02 -2.07 5.59; Al 2.03 -2.07 5.59; Al -4.05 1.32 4.65; Al 4.05 1.32 4.65; Al -2.02 0.88 -6.48; Al 2.02 0.88 -6.48; Al -2.02 0.63 6.53; Al 2.03 0.63 6.53; Al 0.00 4.01 5.60; Al 0.00 4.23 -5.50; Ni -4.04 -0.43 -5.97; Ni 4.04 -0.43 -5.97; Ni 0.00 -5.93 -4.18; Ni 0.00 2.23 -6.91; Ni 0.00 6.03 4.13; Ni -4.04 -0.72 6.07; Ni 4.05 -0.72 6.07; Ni 0.00 1.99 7.06; Al 0.00 -2.48 -7.42; Al 0.00 -2.74 7.47; Ni -2.02 -3.84 -6.89; Ni 2.03 -3.84 -6.89; Ni -2.02 -1.15 -7.85; Ni 2.03 -1.15 -7.85; Al 0.00 -5.20 -6.47; Al 0.00 0.21 -8.34; Ni -2.02 -1.43 7.98; Ni 2.03 -1.43 7.98; Ni -4.05 1.98 7.04; Ni 4.05 1.98 7.04; Al -2.03 3.33 7.46; Al 2.03 3.33 7.46; Al 0.00 -0.01 8.45; Al -2.02 3.60 -7.42; Al 2.03 3.60 -7.42; Al 0.00 -5.46 6.52; Ni -2.02 1.34 8.83; Ni 2.03 1.34 8.83; Ni -2.02 1.57 -8.84; Ni 2.03 1.57 -8.84; Ni 0.00 4.65 7.98; Al -4.04 0.21 -8.34; Al 4.05 0.21 -8.34; Ni 0.00 4.93 -7.87; Al -4.05 -0.01 8.45; Al 4.05 -0.01 8.45; Al 0.00 2.90 -9.30; Al 0.00 2.61 9.55; Ni 0.00 -4.51 -8.84; Ni 0.00 -2.00 9.76; Ni 0.00 -1.81 -9.81; Ni 0.00 -4.74 8.83; Al -2.02 -3.17 -9.29; Al 2.03 -3.17 -9.29; Al -2.02 -3.47 9.54; Al 2.03 -3.47 9.54; Al -2.02 -0.46 -10.20; Al 2.03 -0.46 -10.20; Al -2.02 -0.69 10.31; Al 2.03 -0.69 10.31; Ni 0.00 0.83 -10.70; Ni -4.05 -2.00 9.76; Ni 4.05 -2.00 9.76; Ni -4.05 -1.81 -9.81; Ni 4.06 -1.81 -9.81; Ni 0.01 0.40 10.95; Ni -4.04 0.83 -10.71; Ni 4.05 0.83 -10.71; Ni -2.02 2.01 11.12; Ni 2.03 2.01 11.12; Al 0.00 5.38 10.31; Al -2.02 2.29 -11.23; Al 2.03 2.29 -11.23; Al 0.00 5.62 -10.21; Ni -4.04 0.40 10.95; Ni 4.06 0.40 10.95; Ni 0.01 -4.07 11.12; Al 0.01 -3.79 -11.23; Ni -2.02 -2.39 -11.58; Ni 2.03 -2.39 -11.58; Ni 0.01 3.69 -11.58; Al 0.01 -1.69 12.24; Al 0.01 2.44 12.28; Al 0.01 -1.23 -12.48; Ni -2.02 0.24 -12.49; Ni 2.03 0.24 -12.49; Al -2.02 -3.64 12.28; Al 2.03 -3.64 12.28; Al -2.02 0.33 12.82; Al 2.03 0.33 12.82; Al -4.04 -1.69 12.24; Al 4.06 -1.69 12.24; Al 0.01 1.61 -12.95; Al -4.04 -1.23 -12.48; Al 4.05 -1.23 -12.48; Al -4.04 1.61 -12.95; Al 4.06 1.61 -12.95; Ni 0.00 -5.84 -12.49; Al 0.01 -5.75 12.82; Ni -2.02 -1.86 13.80; Ni 2.03 -1.86 13.80; Ni -2.02 2.56 13.86; Ni 2.03 2.56 13.86; Ni 0.01 -3.52 13.86; Ni 0.01 4.22 13.80"}, "run_times": ["relaxations with the learned potential PET-MAD, which propose the guest's sites, 3 runs (128 to 168 atoms): 53 to 367 s each on 16 vCPUs (AMD EPYC).", "r²SCAN relaxation, 11 runs (128 to 168 atoms): 86 to 545 s each on 8 vCPUs (AMD EPYC, Intel Xeon).", "r²SCAN single point, with a search for lower electronic states, in the DFT code, 2 runs (128 atoms): 30 to 41 s each on one H200.", "PBEsol stresses of the perfect crystal, for its lattice, in the DFT code (2 atoms): 5 s on 16 vCPUs (AMD EPYC).", "PBEsol single point, with a search for lower electronic states, in the DFT code, 3 runs (128 to 168 atoms): 20 to 28 s each on one H200.", "PBEsol single point, with a search for lower electronic states, in the DFT code (128 atoms): 56 s on 16 vCPUs (AMD EPYC).", "RPBE stresses of the perfect crystal, for its lattice, in the DFT code (2 atoms): 7 s on 16 vCPUs (AMD EPYC).", "RPBE single point, with a search for lower electronic states, in the DFT code, 2 runs (128 to 168 atoms): 22 to 24 s each on one H200.", "RPBE single point, with a search for lower electronic states, in the DFT code (128 atoms): 88 s on 16 vCPUs (AMD EPYC).", "r²SCAN single point, with a search for lower electronic states, in the DFT code, 7 runs (168 atoms): 571 to 1,133 s each on 16 vCPUs (AMD EPYC, AMD EPYC 9755, Intel Xeon).", "PBEsol single point, with a search for lower electronic states, in the DFT code, 2 runs (168 atoms): 29 to 32 s each on one H100.", "RPBE single point, with a search for lower electronic states, in the DFT code, 3 runs (168 atoms): 28 to 30 s each on one H100.", "r²SCAN relaxation (168 atoms): 17 s on one H200.", "r²SCAN relaxation, 3 runs (168 atoms): 228 to 246 s each on 16 vCPUs (AMD EPYC 9755, Intel Xeon 6975P-C).", "r²SCAN relaxation, 2 runs (168 atoms): 15 to 16 s each on one H100.", "r²SCAN single point, with a search for lower electronic states, in the DFT code, 3 runs (168 atoms): 74 to 78 s each on one H100."]}